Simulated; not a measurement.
{"formula": "Sr3Ir4Ge4", "space_group": "I-43m", "property": "relaxed structure and formation energy", "method": {"name": "r²SCAN", "program": "our DFT code", "known_error": "On alloys and other crystals with few anions or none in our tests, it missed measured formation enthalpies by 0.05 eV per atom and volumes by 1.5% on average. Its competing phases and elements may have used any of our builds. Put on one zero, their energies agreed within 0.13 meV per atom in nine of ten, but about one magnetic run in fifty ended in another state."}, "notes": ["A learned potential took the relaxation's first steps, and DFT finished it. No distortion of lower symmetry was looked for, except any that an order of spins or orbitals brings, so the crystal may be unstable against one.", "The values with spin–orbit coupling rest on a further run, with no atom moved. All the others leave it out. In our tests on six compounds, our DFT code and VASP differed by 0.01 eV per atom on average in the coupling's effect on the formation energy.", "The hull is built from a list of measured and predicted phases of these elements, in the same method. Most of those were relaxed by a learned potential and then loosely by DFT, which in a few left the potential's cell as it was.", "In our tests the cohesive energies of 22 transition metals missed by 0.4 eV per atom on average, and a compound carries its elements' errors in proportion.", "The states at the Fermi level are averaged over about 0.1 eV.", "The formation energy is relative to fcc Sr (ferromagnetic in r²SCAN, unlike the real metal; the moments lower that metal by about 8 meV per Sr atom), fcc Ir and diamond Ge.", "Our list of phases has no other structure of this formula, so none was compared."], "structure": {"cell": {"a": 7.71}, "sites": [["Sr", "6b", 0, 0.5, 0.5], ["Ir", "8c", 0.1328, 0.1328, 0.1328], ["Ge", "8c", 0.3127, 0.3127, 0.3127]], "relaxed_in": "r²SCAN", "before_relaxation": {"source": "a calculated one, made by putting other elements into a structure from the Materials Project or the Crystallography Open Database and relaxing it with the learned potential PET-OMat", "space_group": "I-43m", "cell": {"a": 7.776}, "sites": [["Sr", "6b", 0, 0.5, 0.5], ["Ir", "8c", 0.1326, 0.1326, 0.1326], ["Ge", "8c", 0.3123, 0.3123, 0.3123]]}}, "values": {"formation_energy_eV_per_atom": -0.707, "energy_above_hull_meV_per_atom": 0, "cohesive_energy_eV_per_atom": 5.2, "band_gap_eV": 0.0, "states_at_fermi_level_per_eV_per_atom": 0.62, "unenhanced_sommerfeld_coefficient_mJ_per_K2_per_mol_of_atoms": 1.46, "density_g_per_cm3": 9.58, "volume_Å3_per_atom": 20.83, "magnetic_order": "none", "formation_energy_with_spin_orbit_eV_per_atom": -0.694, "band_gap_with_spin_orbit_eV": 0.0, "states_at_fermi_level_with_spin_orbit_per_eV_per_atom": 0.59, "dimensions_of_bonding": 3, "is_polar": false, "nearest_neighbours_Å": {"Ir–Ge": 2.4, "Sr–Ge": 3.16}, "neighbours": {"Sr": "8 Ge (4 at 3.16 and 4 at 3.70 Å), 4 Ir at 3.18 Å and 4 Sr at 3.85 Å", "Ir": "4 Ge (1 at 2.40 and 3 at 2.54 Å), 3 Ir at 2.90 Å and 3 Sr at 3.18 Å", "Ge": "4 Ir (1 at 2.40 and 3 at 2.54 Å) and 6 Sr (3 at 3.16 and 3 at 3.70 Å)"}, "lowest_mixture_of_other_formulas": [{"formula": "SrIr2Ge2", "space_group": "I4/mmm", "share_of_atoms": 0.682, "formation_energy_eV_per_atom": -0.721, "structure_is_from": "the Materials Project"}, {"formula": "Sr3Ir2Ge2", "space_group": "Pbcm", "share_of_atoms": 0.318, "formation_energy_eV_per_atom": -0.632, "structure_is_from": "Alexandria"}], "energy_above_that_mixture_meV_per_atom": -14}, "notes_on_the_results": {"notes": ["The relaxed crystal is itself among the listed phases, one built by analogy with a form of Sr₃Ir₄Sn₄.", "No lower state came from starting with parallel or opposed spins."]}, "run_times": {"relaxation_and_ground_state": ["Our DFT code, r²SCAN single point, 6 runs (11 atoms): from 10 s (6×6×6 k-mesh, light settings) to 18 s (8×8×8 k-mesh) on 4 vCPUs (AMD EPYC), summing to 80 s.", "Our DFT code, r²SCAN single point, 5 runs (spin-polarised, light settings): from 9 s to 23 s (both of those: 22 atoms, 108 k-points) on 16 vCPUs (AMD EPYC), summing to 82 s.", "Our DFT code, r²SCAN relaxation (11 atoms, 6×6×6 k-mesh, 4 steps): 21 s on 4 vCPUs (AMD EPYC).", "Our DFT code, r²SCAN single point with band energies (11 atoms, 6×6×6 k-mesh, bands at 50 k-points): 23 s on 4 vCPUs (AMD EPYC).", "Our DFT code, r²SCAN single point with density of states (11 atoms, 5×5×5 k-mesh, 10×10×10 k-mesh for the density of states): 22 s on 4 vCPUs (AMD EPYC).", "Our DFT code, r²SCAN+SOC single point with density of states (11 atoms, 5×5×5 k-mesh, 10×10×10 k-mesh for the density of states): 22 s on 16 vCPUs (AMD EPYC).", "Together these used 37 vCPU-minutes."]}}